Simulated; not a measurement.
{"formula": "Y3Ag4AlS8", "space_group": "C2/m", "property": "band gap under pressure", "method": {"name": "r²SCAN+rVV10, from cells of slightly less and more volume with the shape and atoms relaxed, at 0 K", "program": "dft", "known_error": "In our tests of r²SCAN on nine mostly stiff crystals without moments, the gap's dE/d ln V was on average 1.0 eV from the measured one and its dE/dP 7 meV per GPa, though a soft crystal's error per GPa can be many times that."}, "notes": ["The remaining notes are on the crystal's structure and ground state.", "r²SCAN+rVV10 puts Cu's and Ag's filled d levels too high, so such a compound's gap is typically 0.6 to 1.1 eV too narrow, and can close."], "caution": "The crystal's structure or ground state is in some doubt; see the notes after the results.", "values": {"gap_slope_with_pressure_meV_per_GPa": null, "gap_slope_with_log_volume_eV": null, "least_direct_gap_slope_with_log_volume_eV": null, "hydrostatic_bulk_modulus_GPa": 48.5}, "structure": {"cell": {"a": 13.589, "b": 7.787, "c": 8, "beta": 128.98}, "sites": [["Ag", "2a", 0, 0, 0], ["Ag", "2b", 0, 0.5, 0], ["Ag", "4e", 0.25, 0.25, 0], ["Y", "2c", 0, 0, 0.5], ["Y", "4f", 0.25, 0.25, 0.5], ["Al", "2d", 0, 0.5, 0.5], ["S", "4i", 0.2371, 0, 0.2475], ["S", "4i", 0.2531, 0, 0.7388], ["S", "8j", 0.0051, 0.2806, 0.7173]], "relaxed_in": "r²SCAN+rVV10", "starting_structure": "a calculated one from the Alexandria database"}, "ground_state": {"method": "r²SCAN+rVV10", "program": "dft", "energy_above_hull_meV_per_atom": 89, "band_gap_eV": 1.02, "magnetic_order": "none"}, "notes_on_the_results": {"notes": ["With 2% less and more volume (steps of 0.02 in ln V), and the shape and atoms relaxed, the pressure changes by +1.25 and −0.69 GPa, which is a bulk modulus of 48.5 GPa. Each 1% of volume changes a by 0.18%, b by 0.16% and c by 1.24%, and the angles too.", "The r²SCAN+rVV10 gap changes by 0 meV when squeezed and by +13 meV when stretched. Those make no single slope, as the bottom of the conduction bands moves to another k-point when squeezed. The squeezed side alone gives a dE/d ln V of 0.00 eV and the stretched side 0.63, and neither counts as a result.", "The least direct gap is given no slope, since the cell folds the bands of a smaller one.", "The remaining notes are on the crystal's structure and ground state.", "The crystal's relaxation moved far from the starting structure."]}, "run_times": {"this_property": ["r²SCAN+rVV10 relaxation in a fixed cell, 9 runs (16 atoms, 5×5×5 k-mesh): from 11 s (3 steps) to 34 s (4 steps) on 16 vCPUs, summing to 3.3 min.", "r²SCAN+rVV10 single point with band energies, 3 runs (16 atoms, 3×3×3 k-mesh): from 7 s (bands at 50 k-points) to 11 s (bands at 49 k-points) on 16 vCPUs, summing to 28 s.", "Together these used 60 vCPU-minutes."]}}